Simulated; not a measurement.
{"formula": "Ti5RuPd4", "space_group": "P4/mmm", "property": "magnetic ordering temperature, exchange couplings and magnons", "method": {"name": "r²SCAN linear response, with a classical Monte Carlo", "program": "The DFT code and UppASD 6.0.2"}, "notes": ["The spins are turned slightly, with all the electrons free to relax, and the energy is mapped on E = −Σ J e·e over pairs of unit vectors, so a positive J favours parallel spins.", "The model leaves out anisotropy, which can hold a collinear order against a small gain.", "The Curie–Weiss temperature is much rougher than an ordering temperature, and can have the wrong sign where couplings compete.", "A coupling's neighbours are the number of such pairs that an atom of its first site has, on average.", "An element's sites are numbered as they come in the structure.", "The remaining notes are on the crystal's structure and ground state.", "r²SCAN can give a metal moments that are too large, or that the real one lacks, and can choose the wrong order."], "caution": "Some of these results are doubtful; see the notes after them.", "values": {"curie_temperature_K": null, "mean_field_temperature_K": null, "curie_weiss_temperature_K": 253, "model_keeps_the_order": false, "magnon_bandwidth_meV": null, "mean_spins_with_what_they_induce_μB": {"Ti1": 0.88, "Ti2": 1.02}, "chief_couplings": [{"pair": "Ti1–Ti1", "distance_Å": 2.97, "neighbours": 4, "spins": "parallel", "J_meV": 25.5}, {"pair": "Ti1–Ti1", "distance_Å": 4.2, "neighbours": 4, "spins": "parallel", "J_meV": -2.2}, {"pair": "Ti1–Ti1", "distance_Å": 5.94, "neighbours": 4, "spins": "parallel", "J_meV": -2.5}, {"pair": "Ti2–Ti2", "distance_Å": 2.97, "neighbours": 4, "spins": "parallel", "J_meV": 25.6}, {"pair": "Ti2–Ti2", "distance_Å": 4.2, "neighbours": 4, "spins": "parallel", "J_meV": -3.2}, {"pair": "Ti2–Ti2", "distance_Å": 5.94, "neighbours": 4, "spins": "parallel", "J_meV": -4.6}, {"pair": "Ti2–Ti2", "distance_Å": 10.74, "neighbours": 4, "spins": "opposed", "J_meV": -0.32}, {"pair": "Ti1–Ti2", "distance_Å": 3.62, "neighbours": 2, "spins": "half opposed", "J_meV": -6.5}, {"pair": "Ti1–Ti2", "distance_Å": 4.68, "neighbours": 4, "spins": "parallel", "J_meV": 1.8}, {"pair": "Ti1–Ti2", "distance_Å": 4.68, "neighbours": 4, "spins": "opposed", "J_meV": 1.1}]}, "structure": {"cell": {"a": 2.968, "c": 17.553}, "sites": [["Ti", "1a", 0, 0, 0], ["Ti", "2g", 0, 0, 0.2061], ["Ti", "2g", 0, 0, 0.4113], ["Ru", "1d", 0.5, 0.5, 0.5], ["Pd", "2h", 0.5, 0.5, 0.1009], ["Pd", "2h", 0.5, 0.5, 0.3131]], "relaxed_in": "r²SCAN", "starting_structure": "a calculated one from the Alexandria database"}, "ground_state": {"method": "r²SCAN", "program": "dft", "energy_above_hull_meV_per_atom": 45, "magnetic_order": "ferrimagnetic", "kind_of_order_is_decided_in_this_method": false}, "notes_on_the_results": {"notes": ["In this calculation it is a metal. The moment on Pd1 (0.15 μB) counts as induced, and not as a spin. Induced moments are by Hirshfeld's partitioning.", "All of one atom's couplings add up to: Ti1 +80.7, Ti2 +85.5 meV. In such a sum each counts as positive where it favours this order. The model fades them out between 12 and 24 Å, and each sum is of the faded ones, though the chief couplings are given whole. In the model, parallel spins lie 8.7 meV per spin above this order, with the structure held.", "Cooled in UppASD, the model ends in a spiral or canted state, 1.0 meV per spin below this order. That gain is 2.4% of the cooled state's energy. In that state the Ti1–Ti2 pairs at 3.62 Å that are parallel in this order have a mean cosine of −0.53, and the Ti1–Ti2 pairs at 4.68 Å that are parallel in this order have a mean cosine of −0.53.", "In a classical Monte Carlo (UppASD) the cooled state orders at 59 K, against 329 K in mean field. Since that state isn't the collinear order that was calculated, neither of its temperatures is given as a value. Even in long runs the order was lost and came back on heating, so the Monte Carlo's figure isn't settled, and isn't given as a value. In a ferrimagnet the Curie–Weiss temperature describes only the susceptibility far above the transition, and says little about the transition itself.", "The response is on a k-mesh of 867 points, with a smearing of 0.1 eV.", "A metal's distant couplings converge slowly. In our test on 142 metals of up to 16 atoms, by the force theorem, a k-mesh 1.5 times as fine, with the couplings faded out by 36 Å, changed the mean-field temperature by a median 1%. It changed those stiffnesses and magnon speeds that we would give as values by a median 3%, and one in ten by over 14%, and it reversed the order's stability against small turns in 9 of the metals.", "The remaining notes are on the crystal's structure and ground state.", "The magnetic order is undecided, since the lowest states are too close to rank with confidence."]}, "run_times": {"this_property": ["r²SCAN single point (10 atoms, 98 k-points, spin-polarised, light settings): 13 s on 4 vCPUs (AMD EPYC).", "r²SCAN single point with exchange couplings (10 atoms, 867 k-points, spin-polarised): 20 min on 16 vCPUs (Intel Xeon).", "UppASD, classical Heisenberg Monte Carlo temperature scan with the model's ground state (3 spins and 1,721 couplings per cell, supercells of some thousands of spins): 15 min on 2 vCPUs (AMD EPYC).", "UppASD, classical Heisenberg Monte Carlo temperature scan with the model's ground state, repeated with runs 16 times as long (3 spins and 1,721 couplings per cell, supercells of some thousands of spins): 31 min on 16 vCPUs (AMD EPYC).", "Together these used 14 vCPU-hours."]}}